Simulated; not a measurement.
{"formula": "Ge4Se9", "space_group": "Pca2_1", "property": "point defect", "of": {"defect": "Br on Se's site", "site": ["Se", "4a", 0.1466, 0.341, 0.4809]}, "method": {"name": "r²SCAN+rVV10 supercell at one k-point, searched from several starting structures in PBEsol, corrected for its size, and set against HSE06's band edges, with the energies of the states that are stable or nearly so from a larger supercell of 208 atoms", "program": "VASP 6.6.1, with our DFT code for the band edges and the permittivity, and pydefect 0.10.1 for the correction", "known_error": "Twenty donors' levels were 0.15 eV from measured ones on average, but the seven deeper than 0.1 eV were 0.4 off and the worst 1.4; formation energies were 0.5 eV off for Schottky and Frenkel pairs, nearly all in halides, and a like calculation of neutral oxygen vacancies was 0.8 eV off; those tests had no larger supercell."}, "notes": ["Br₂ is taken as no richer than at 1000 K and 1 bar, and all else is at 0 K.", "The remaining notes are on the crystal's structure and ground state.", "The gap in r²SCAN+rVV10 is typically 20 to 30% too narrow, by our tests."], "caution": "Some of these results are doubtful; see the notes after them.", "values": {"host_band_gap_eV": 2.27, "stable_charges": [1, 0, -1], "transition_levels": [{"charges": "+1/0", "above_valence_band_eV": 1.26, "below_conduction_band_eV": 1.02}, {"charges": "0/-1", "above_valence_band_eV": 1.26, "below_conduction_band_eV": 1.01}], "formation_energy_with_fermi_level_at_valence_band_top_eV": {"+1": 0.44, "0": 1.7, "-1": 2.96}, "formation_energy_with_fermi_level_in_mid_gap_eV": 1.58, "growth_for_these_energies": {"favours_the_defect": "most", "chemical_potentials_from_elements_at_0_K_eV": {"Br": -1.08, "Se": 0.0}, "in_equilibrium_with": ["the phases into which the crystal would decompose, in its place", "Br₂ gas at 1000 K and 1 bar", "solid GeSe₂ from the Materials Project"]}, "unpaired_electrons": {"+1": 0, "0": 1, "-1": 0}, "capture_of_a_carrier": {"charge_before": 0, "captures": "hole", "zero_phonon_line_eV": 1.26, "relaxation_energy_eV": 0.67, "mean_phonon_energy_meV": 15, "huang_rhys_factor": 44.7, "classical_barrier_to_nonradiative_capture_eV": 0.13, "emission_peak_if_radiative_eV": 0.58, "emission_width_at_300_K_eV": 0.45}}, "structure": {"cell": {"a": 17.842, "b": 7.03, "c": 12.094}, "sites": [["Ge", "4a", 0.0418, 0.1752, 0], ["Ge", "4a", 0.145, 0.6793, 0.498], ["Ge", "4a", 0.1691, 0.8101, 0.9217], ["Ge", "4a", 0.2261, 0.308, 0.934], ["Se", "4a", 0.0082, 0.329, 0.8312], ["Se", "4a", 0.0436, 0.8386, 0.9793], ["Se", "4a", 0.0525, 0.7569, 0.6317], ["Se", "4a", 0.1093, 0.8286, 0.3295], ["Se", "4a", 0.149, 0.2954, 0.0922], ["Se", "4a", 0.1466, 0.341, 0.4809], ["Se", "4a", 0.1774, 0.5366, 0.8083], ["Se", "4a", 0.2157, 0.0538, 0.8058], ["Se", "4a", 0.2432, 0.7878, 0.0811]], "relaxed_in": "r²SCAN+rVV10", "starting_structure": "a measured one from the Crystallography Open Database"}, "ground_state": {"method": "r²SCAN+rVV10", "program": "our DFT code", "energy_above_hull_meV_per_atom": 6, "magnetic_order": "none"}, "notes_on_the_results": {"notes": ["Charges from +1 to −1 were calculated, in a supercell of 104 atoms whose images lie 14.0 Å apart. There, at one mean-value k-point, away from Γ, VASP relaxed 30 defect structures with PBEsol, and then, with r²SCAN+rVV10, the best at each charge that the defect held. A relaxation stops, often at its first step in the second functional, once it is predicted to gain under 4 meV more in the first or 8 meV in the second, and that gain is counted. One that runs out of steps may have up to 50 meV left. The size correction (after Kumagai and Oba) uses a static permittivity taken as 5.4 to 10.0 by axis. In our DFT code's perturbation theory with r²SCAN a polar vibration is too near zero in frequency to fix the permittivity, and that vibration is taken as real and very soft. Each of three sites of Se had its own search through the charges. The numbers here are for the site Se6, on which the defect costs least in r²SCAN+rVV10, to within 0.05 eV, at a charge of −1. Of the nine sites that Se has, only three were calculated.", "Aligned by the mean electrostatic potential, HSE06's valence-band top lies 0.30 eV below r²SCAN+rVV10's, and its conduction-band bottom 0.29 eV above r²SCAN+rVV10's, whose gap is 1.69 eV with the supercell's settings. Unless it is said below, a deep level stays put while those edges move, so its depth changes by that edge's shift.", "With r²SCAN+rVV10, VASP also relaxed the states that are stable or nearly so in a larger supercell, of 208 atoms whose images lie 18.5 Å apart, and corrected them likewise. That changed their energies by −0.01 eV at +1, −0.03 eV at 0 and −0.04 eV at −1. The results include those changes, while the structures, the relaxation that follows a capture and any other state's energy are the first cell's. Counting from the valence-band top, the first cell alone gave (+1/−1) at 1.27 eV.", "At a charge of +1, it has 2 Ge at 2.47 to 2.64 Å, where Se had 2 Ge at 2.35 to 2.39 Å. At a charge of 0, with one unpaired electron and 64% of the atoms' spin on one Ge, one Se and one Br, it has 2 Ge at 2.42 to 2.88 Å, where Se had 2 Ge at 2.35 to 2.39 Å, and lies 0.4 Å off the site. At a charge of −1, it has 1 Ge at 2.35 Å, where Se had 2 Ge at 2.35 to 2.39 Å (of which 1 Ge is now 3.36 Å away), and lies 1.4 Å off the site, and one Se atom has moved 0.9 Å away from the defect's site.", "These energies put the crystal 6 meV per atom above its competing phases of other formulas, which is within the functional's error, so it is taken as level with them, which narrows the chemical potentials' range or fixes them.", "At a charge of 0 the defect can capture a hole from the valence-band top, which frees 1.26 eV. The atoms then move, by 7.6 amu^½ Å in mass-weighted distance, and give 0.67 eV to phonons, so the emission peaks at 0.58 eV. Of that relaxation, 0.03 eV is the correction for the cell's size, mostly for the ions' polarisation beyond it. The motion and its forces are only those within the cell. By the forces that set off that motion, the phonons' mean energy is 15 meV, and so the Huang–Rhys factor is 45. That makes the band 0.24 eV wide at half its height in the cold, and 0.45 eV at 300 K. The two states' parabolas cross 0.13 eV up, which is the classical barrier to capture without light. Any error in HSE06's gap passes into these energies. Stiff modes rule the phonons' mean energy, so the Huang–Rhys factor is a lower bound. The hole is taken from its band's edge, though by this method it first traps itself in this crystal, by 0.16 eV, which would lower the zero-phonon line by as much. In our tests in GaN, this method's emission peaks were 0.15 to 0.9 eV too low.", "The levels on the other sites are only for information, and are from r²SCAN+rVV10's energies in the first supercell, counted from HSE06's valence-band top. On Se7 it costs 0.06 eV less in mid-gap, and has (+1/0) at 1.38 eV; (0/−1) at 1.46 eV. On Se5 it costs 0.13 eV more in mid-gap, and has (+1/0) at 1.18 eV; (0/−1) at 1.30 eV.", "The charge 0 is stable by only 0.01 eV, which is within this method's error, so it may not be stable at all. Only the nearest neighbours are listed, so longer bonds may be left out. An element's sites are numbered in the order in which the structure lists them."]}, "run_times": {"this_property": ["Our DFT code, r²SCAN single point (52 atoms, 8 k-points): 72 s on 4 vCPUs (AMD EPYC).", "Our DFT code, r²SCAN single point (52 atoms, 36 k-points): 72 s on 16 vCPUs (AMD EPYC).", "Our DFT code, r²SCAN single point with band energies, 3 runs (52 atoms): from 37 s (8 k-points, bands at 4 k-points) to 88 s (8 k-points, bands at 27 k-points) on 16 vCPUs (AMD EPYC), summing to 2.9 min.", "Our DFT code, HSE06 single point (52 atoms, 4 k-points): 8.1 min on 32 vCPUs (AMD EPYC).", "Our DFT code, r²SCAN DFPT Γ-point phonons, permittivity and Born charges with their ground state (52 atoms, 12 k-points, further k-points of its own for the field's response): 16 min on 16 vCPUs (AMD EPYC).", "pydefect, finite-size charge corrections, 31 runs: 2 to 4 s each on 4 vCPUs, summing to 76 s.", "Its runs, timed or not, include those on the perfect crystal, and any on an element, but not those behind its hull of competing phases."]}}